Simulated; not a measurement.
{"formula": "Sn2Sb2Se5", "space_group": "P-3m1", "property": "electric field gradients and quadrupole couplings", "method": {"name": "r²SCAN+rVV10", "program": "dft", "known_error": "In our tests on 74 crystals, 83 quadrupole couplings of various elements lay typically 10% from the measured ones, and within 25% four times in five, though small ones can be far off."}, "notes": ["The gradients are for atoms at rest. Vzz is the tensor's principal value of largest size. A coupling is the size of eQVzz/h, for the isotope's tabulated quadrupole moment Q (Stone, IAEA, INDC(NDS)-0833, 2021). A site's number counts its element's sites in the structure's order.", "Spin–orbit coupling is left out, which can move the gradients at and beside Sn and Sb. In our tests it moved some heavy elements' by next to nothing, and Bi's in Bi₂Se₃ by over half.", "The remaining notes are on the crystal's structure and ground state.", "The ground state's two gaps alone don't show whether spin–orbit coupling has inverted the bands."], "caution": "The crystal's structure or ground state is in some doubt; see the notes after the results.", "values": {"sites": {"Sn": {"Vzz_1e21_V_per_m2": -0.35, "asymmetry": 0.0}, "Sb": {"Vzz_1e21_V_per_m2": -2.63, "asymmetry": 0.0, "Vzz_axis": "along c", "isotope": "121Sb", "quadrupole_coupling_size_MHz": 34.5, "highest_NQR_line_MHz": 10.4}, "Se1": {"Vzz_1e21_V_per_m2": 4.5, "asymmetry": 0.0}, "Se2": {"Vzz_1e21_V_per_m2": -7.54, "asymmetry": 0.0}, "Se3": {"Vzz_1e21_V_per_m2": 5.79, "asymmetry": 0.0}}}, "structure": {"cell": {"a": 4.113, "c": 16.597}, "sites": [["Sn", "2d", "1/3", "2/3", 0.1087], ["Sb", "2c", 0, 0, 0.3274], ["Se", "1a", 0, 0, 0], ["Se", "2d", "1/3", "2/3", 0.4166], ["Se", "2d", "1/3", "2/3", 0.7857]], "relaxed_in": "r²SCAN+rVV10", "starting_structure": "a calculated one, made by putting other elements into a structure from the Materials Project or the Crystallography Open Database and relaxing it with the learned potential PET-OMat"}, "ground_state": {"method": "r²SCAN+rVV10", "program": "dft", "energy_above_hull_meV_per_atom": 30, "magnetic_order": "none"}, "notes_on_the_results": {"notes": ["By Löwdin's projections, Sb's p orbital along the axis of Vzz holds 0.84 electrons, and the two across it 0.82 each on average. These counts move charge from anions to cations, so they compare only between sites with like neighbours, and to about 0.03 electron. In our tests an imbalance of under 0.2 electron followed the gradient poorly.", "The remaining notes are on the crystal's structure and ground state.", "In r²SCAN+rVV10, a gap as narrow as this crystal's is often half the real one, or less."]}, "run_times": {"this_property": ["r²SCAN+rVV10 single point with electric field gradients (9 atoms, 225 k-points): 22 s on 4 vCPUs (AMD EPYC).", "r²SCAN+rVV10 single point (9 atoms, 225 k-points): 22 s on 4 vCPUs (AMD EPYC).", "Together these used 2.9 vCPU-minutes."]}}